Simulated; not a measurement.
{"formula": "CsK2Ho(PO4)2", "space_group": "P-3m1", "property": "elastic stiffness", "method": {"name": "r²SCAN, from the stresses under strains of about 1% with the atoms relaxed, at 0 K", "program": "our DFT code", "known_error": "In our tests of r²SCAN on semiconductors and insulators without moments, the bulk modulus was typically 6% from the measured one (167 crystals), and the shear modulus 4%, mostly too high (57)."}, "notes": ["The constants are the independent ones, in Voigt's notation, with x along a and y in the plane of a and b.", "The first three moduli are a polycrystal's, as Hill's means of Reuss's and Voigt's bounds, and they give the sound speeds and the Debye temperature. The hydrostatic bulk modulus is a single crystal's, in the limit of zero pressure. The minimum conductivity is Cahill's estimate of what vibrations alone would carry in the same solid fully disordered, at high temperature, and isn't the crystal's.", "An elastically stable crystal can still have unstable vibrations.", "With 4f held in the core, any softening from those electrons' order or their response to a strain is left out. In our tests on 19 such crystals of trivalent lanthanides, eight of them elements, the bulk modulus was typically 4% from the measured one.", "The remaining notes are on the crystal's structure and ground state.", "Ho is calculated as trivalent, with its 4f electrons held in the core, so their moment and levels are left out. Its PAW file is pslibrary's, regenerated with an added f projector that was set by agreement with VASP.", "The gap in r²SCAN is usually too narrow, but the 4f levels that are left out, above all Pr's and Tb's, can really lie inside a wide gap, and make the real one narrower still."], "structure": {"cell": {"a": 5.651, "c": 7.955}, "sites": [["Cs", "1a", 0, 0, 0], ["K", "2d", "1/3", "2/3", 0.254], ["Ho", "1b", 0, 0, 0.5], ["P", "2d", "1/3", "2/3", 0.7313], ["O", "2d", "1/3", "2/3", 0.9214], ["O", "6i", 0.1849, 0.8151, 0.6624]], "relaxed_in": "r²SCAN", "starting_structure": "a measured one from the Crystallography Open Database"}, "values": {"bulk_modulus_GPa": 62.4, "shear_modulus_GPa": 34.9, "young_modulus_GPa": 88.2, "poisson_ratio": 0.26, "elastically_stable": true, "elastic_constants_GPa": {"C11": 146, "C12": 41.3, "C13": 45.3, "C33": 59.6, "C44": 34.4, "C14": -12.1}, "density_g_per_cm3": 4.27, "hydrostatic_bulk_modulus_GPa": 56.3, "bulk_modulus_bounds_GPa": [56.3, 68.5], "shear_modulus_bounds_GPa": [30.8, 39.0], "universal_anisotropy_index": 1.6, "bulk_over_shear_modulus": 1.79, "young_moduli_along_x_y_z_GPa": [107, 107, 37.7], "linear_compressibilities_along_x_y_z_per_TPa": [2.02, 2.02, 13.7], "longitudinal_sound_speed_km_per_s": 5.05, "transverse_sound_speed_km_per_s": 2.86, "mean_sound_speed_km_per_s": 3.18, "debye_temperature_K": 378, "minimum_lattice_thermal_conductivity_W_per_m_K": 0.95}, "ground_state": {"method": "r²SCAN", "program": "our DFT code", "energy_above_hull_meV_per_atom": 0, "magnetic_order_without_4f_moments": "none"}, "run_times": {"this_property": ["Our DFT code, r²SCAN relaxation in a fixed cell for the elastic constants, 5 runs (14 atoms, 100 k-points): from 10 s (5 steps) to 25 s (7 steps) on 16 vCPUs (AMD EPYC), summing to 93 s."]}}